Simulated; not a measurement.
{"formula": "Mn2AuS4", "space_group": "Fd-3m", "property": "orbital make-up of the electronic states", "method": {"name": "r²SCAN, with Löwdin's projections of the states", "program": "our DFT code", "known_error": "In our tests on 61 crystals, our DFT code and VASP agreed within 0.05 eV on a centre and 1 point on a share nine times in ten, but another choice of orbitals often changes a share by 10 to 60% of itself, and typically moves a centre by 0.1 eV, or by 0.3 for an early metal's d and 0.7 for a metal's p."}, "notes": ["Our DFT code projects the states on free atoms' orbitals, made orthogonal by Löwdin's method, and our own script averages over energy, so counts and shares are approximate.", "A shell's centre is the mean energy of the middle 80% of its filled states, over all its element's atoms, and its marks are the means around their 10% and 90% points. Its count includes its share of the bonds, so a formally empty shell has one too.", "Energies are from the Fermi level, and states are counted down to −12 eV, or −17 for S 3p. A shell may have gaps between its marks, so its centre is a mean and needn't be a level. Weight in a distant band can pull a mark far out, and the centre too.", "Densities of states are of both spins, and are converged to about 5%, except beside narrow peaks and in dips. Those at the Fermi level are averaged over about 0.1 eV, so beside a steep edge they take in its tail.", "The rest of the states lies in shells that aren't named, such as most elements' outer s, or in no orbital, as between the atoms. Most metals' empty p shells aren't projected on, so their neighbours' counts and shares take in part of that weight.", "These states are calculated without spin–orbit coupling, which would split Au 5d.", "The remaining notes are on the crystal's structure and ground state.", "Without a U, r²SCAN can turn an insulating sulfide or selenide with moments into a metal, as r²SCAN did GaV₄S₈ in our tests, though most such metals had no gap in HSE06 either.", "r²SCAN can give a metal moments that are too large, or that the real one lacks, and can choose the wrong order."], "values": {"filled_shells": {"Mn 3d": {"electrons_per_atom": 5.2, "centre_eV": -3.8, "lower_mark_eV": -5.5, "upper_mark_eV": -1.9}, "Au 5d": {"electrons_per_atom": 9.5, "centre_eV": -4.13, "lower_mark_eV": -5.9, "upper_mark_eV": -1.7}, "S 3p": {"electrons_per_atom": 4.7, "centre_eV": -3.98, "lower_mark_eV": -6.3, "upper_mark_eV": -1.3}}, "states_at_the_fermi_level_per_eV_per_atom": 0.43, "mean_states_per_eV_per_atom_in_ranges_from_the_fermi_level": {"−1.5 to 0 eV": 0.39, "−0.3 to 0 eV": 0.31, "0 to 0.3 eV": 0.47, "0 to 1.5 eV": 0.53}, "shares_at_the_fermi_level_percent": {"S 3p": 58, "Mn 3d": 30, "Au 5d": 7, "the rest": 6}, "states_at_the_fermi_level_per_eV_per_atom_of_its_element": {"Mn 3d": 0.45, "Au 5d": 0.2, "S 3p": 0.44}}, "structure": {"origin_choice": 2, "cell": {"a": 10.167}, "sites": [["Mn", "16c", 0, 0, 0], ["Au", "8b", 0.375, 0.375, 0.375], ["S", "32e", 0.2375, 0.2375, 0.2375]], "relaxed_in": "r²SCAN", "starting_structure": "a calculated one from the Alexandria database"}, "ground_state": {"method": "r²SCAN", "program": "our DFT code", "energy_above_hull_meV_per_atom": 47, "magnetic_order": "ferromagnetic"}, "notes_on_the_results": {"notes": ["Within 1.5 eV of the Fermi level the density of states, per eV and atom and averaged over about 0.1 eV, is highest (0.83) at the upper end of that range. Within 1.5 eV of the Fermi level it is lowest (0.24) at −0.25 eV."]}, "run_times": {"this_property": ["Our DFT code, r²SCAN single point with density of states (14 atoms, 6×6×6 k-mesh, 11×11×11 k-mesh for the density of states, spin-polarised): 28 s on 16 vCPUs (AMD EPYC)."]}}